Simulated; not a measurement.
{"formula": "CoIr2", "space_group": "Cm", "property": "magnetic moments under pressure", "method": {"name": "r²SCAN, from cells of slightly less and more volume with the shape and atoms relaxed, at 0 K", "program": "dft", "known_error": "In our tests of r²SCAN on three strongly magnetic metals, the net moment's fall with pressure was within 12% of the measured one in two of them, but three times too small in YFe₂, and in 29 crystals whose d ln m/d ln V was 1 or more, another meta-GGA found no magnetic order in half, and typically differed by a factor of two in the rest."}, "notes": ["The values leave out spin–orbit coupling.", "The remaining notes are on the crystal's structure and ground state.", "r²SCAN puts the magnetic metals Cr, Fe and Co too low in energy beside many of their compounds, so one that has been made can seem unstable, most of all where that element is among its competing phases.", "r²SCAN can give a metal moments that are too large, or that the real one lacks, and can choose the wrong order."], "structure": {"cell": {"a": 9.701, "b": 2.691, "c": 6.326, "beta": 103.87}, "sites": [["Co", "2a", 0, 0, 0], ["Co", "2a", 0.3375, 0, 0.6791], ["Ir", "2a", 0.0577, 0, 0.6238], ["Ir", "2a", 0.3924, 0, 0.284], ["Ir", "2a", 0.6686, 0, 0.3386], ["Ir", "2a", 0.7258, 0, 0.9492]], "relaxed_in": "r²SCAN", "starting_structure": "a calculated one from the Alexandria database"}, "values": {"log_moment_slope_with_log_volume": 0.83, "hydrostatic_bulk_modulus_GPa": 308}, "ground_state": {"method": "r²SCAN", "program": "dft", "energy_above_hull_meV_per_atom": 17, "magnetic_order": "ferromagnetic"}, "notes_on_the_results": {"notes": ["With 2% less and more volume (steps of 0.02 in ln V), and the shape and atoms relaxed, in the same magnetic order, the pressure changes by +6.47 and −5.87 GPa, which is a bulk modulus of 308 GPa. Each 1% of volume changes a by 0.32%, b by 0.33% and c by 0.35%, and the angles too.", "The integral of the spin density's size, which is 1.03 μB per atom, changes by −1.74% when squeezed and by +1.58% when stretched, so d ln m/d ln V is 0.83. The net moment changes by −0.047 and +0.042 μB per formula unit."]}, "run_times": {"this_property": ["r²SCAN relaxation in a fixed cell, 7 runs (6 atoms, 1,152 k-points, spin-polarised): from 36 s (2 steps) to 59 s (4 steps) on 16 vCPUs (AMD EPYC), summing to 5.6 min."]}}